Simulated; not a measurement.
{"formula": "TiCu3Zn4", "space_group": "P4/mmm", "property": "Bader charges", "method": {"name": "r²SCAN, with Bader's analysis of the density", "program": "our DFT code", "known_error": "In our tests on over 100 crystals, our DFT code's and VASP's mean charges of an element differed by 0.01 e in the median, and by about 0.3 e at most, in perchlorates, where our DFT code's match a calculation with all the electrons."}, "notes": ["Sites are numbered by element in the order of the structure's list, and are given only where an element's atoms differ by 0.05 e or more.", "A Bader charge is not an oxidation state: in a salt it's usually smaller, and in an alloy it also counts how the atoms share the space.", "Our own script averages the atoms' charges, and gives any maximum of the density on a bond between two like atoms of a non-metal or metalloid to those atoms.", "Electrons between the atoms, as in an electride, count as an atom's unless the density has a maximum there.", "The remaining notes are on the crystal's structure and ground state.", "r²SCAN can give a metal moments that are too large, or that the real one lacks, and can choose the wrong order."], "structure": {"cell": {"a": 3.952, "c": 6.791}, "sites": [["Ti", "1a", 0, 0, 0], ["Cu", "1b", 0, 0, 0.5], ["Cu", "1c", 0.5, 0.5, 0], ["Cu", "1d", 0.5, 0.5, 0.5], ["Zn", "4i", 0, 0.5, 0.2655]], "relaxed_in": "r²SCAN", "starting_structure": "a calculated one from the Alexandria database"}, "values": {"mean_charges_e": {"Ti": 1.25, "Cu": -0.28, "Zn": -0.11}, "charges_of_unlike_sites_e": {"Cu1": -0.22, "Cu2": -0.47, "Cu3": -0.14}, "mean_basin_volumes_Å3": {"Ti": 10.8, "Cu": 13.5, "Zn": 13.7}}, "ground_state": {"method": "r²SCAN", "program": "our DFT code", "energy_above_hull_meV_per_atom": 57, "magnetic_order": "antiferromagnetic"}, "run_times": {"this_property": ["Our DFT code, r²SCAN single point with Bader charges (16 atoms, 484 k-points, spin-polarised): 32 s on 16 vCPUs (AMD EPYC)."]}}